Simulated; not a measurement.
{"formula": "Ca2PaPuO8", "space_group": "Cmmm", "property": "band gap", "method": {"name": "HSE06, without phonons or spin–orbit coupling", "program": "dft", "known_error": "We have no test on such magnets, and in our tests on four magnetic dioxides of actinides HSE06 missed the measured gap by 0.3 eV on average."}, "notes": ["Spin–orbit coupling, which is left out, splits a partly filled f shell, and may change this gap markedly.", "The remaining notes are on the crystal's structure and ground state.", "Few compounds of Pa have been made, so a missing competing phase is likelier than usual.", "A partly filled 5f shell has several states in r²SCAN, and a calculation can end in one that is up to 0.1 eV per atom above the lowest, with another gap and another ranking of the magnetic orders.", "r²SCAN puts the filled 5f levels of plutonium too high and the empty ones too low, so the real gap may be much wider than r²SCAN's, as it was by 1.5 to 2 eV in our tests of three dioxides.", "r²SCAN can choose the wrong magnetic order, or give one to a crystal that really has none."], "caution": "The crystal's structure or ground state is in some doubt; see the notes after the results.", "structure": {"cell": {"a": 6.939, "b": 7.251, "c": 7.083}, "sites": [["Ca", "4k", 0, 0, 0.2498], ["Pa", "2b", 0.5, 0, 0], ["Pu", "2c", 0.5, 0, 0.5], ["O", "4g", 0.2113, 0, 0], ["O", "4h", 0.2279, 0, 0.5], ["O", "8n", 0, 0.3225, 0.2713]], "relaxed_in": "r²SCAN", "starting_structure": "a calculated one from the Alexandria database"}, "values": {"band_gap_eV": 2.48, "gap_type": "direct", "valence_top_at": "Γ", "conduction_bottom_at": "Γ", "least_direct_gap_eV": 2.48, "band_gap_with_spin_orbit_eV": null}, "ground_state": {"method": "r²SCAN", "program": "dft", "energy_above_hull_meV_per_atom": 68, "band_gap_eV": 1.36, "band_gap_with_spin_orbit_eV": 1.15, "magnetic_order": "ferromagnetic", "kind_of_order_is_decided_in_this_method": false}, "notes_on_the_results": {"notes": ["Both edges belong to the majority spin.", "HSE06 with spin–orbit coupling isn't set up here for magnets. The change that the coupling makes in r²SCAN would leave a gap of 2.27 eV, but what it does to this partly filled shell there needn't hold in HSE06.", "The remaining notes are on the crystal's structure and ground state.", "The ground state's moments on plutonium are the spins alone, without the orbital moments that spin–orbit coupling brings. The real moments on plutonium, and their order, may be quite different, or they may vanish.", "The magnetic order is undecided, since the lowest states are too close to rank with confidence."]}, "run_times": {"this_property": ["HSE06 single point with band energies, 2 runs (12 atoms, 45 k-points, bands at 7 k-points, spin-polarised): 3.5 to 3.6 min each on 16 vCPUs (Intel Xeon).", "PBEsol+U single point, 2 runs (12 atoms, 16 k-points, spin-polarised): 35 to 36 s each on 4 vCPUs (Intel Xeon).", "PBEsol+U search for the lowest filling of the orbitals (12 atoms, 16 k-points, spin-polarised, light settings): 61 s on 4 vCPUs (Intel Xeon).", "Together these used 2.0 vCPU-hours."]}}